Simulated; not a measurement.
{"title": "Diffusion of Li through Ag, by vacancies", "series": ["Guests in Ag, on the host's site", "Li in elemental metals, on the host's site"], "method": "Plane-wave PAW DFT in our DFT code, in a neutral periodic cell of the ideal crystal, of fixed size, at 0 K, with no zero-point energy or spin–orbit coupling. The learned potential PET-MAD-S 1.6 proposed starting structures, and gives none of the values. r²SCAN relaxed them with quicker settings: a 2×2×2 k-mesh, a smearing of 0.2 eV, coarser grids, larger cores for a host's late metals, and plane waves that fade out around 390 eV. r²SCAN's energies are single points at those structures, on a 6×6×6 mesh (interpolated from a coarser one) with that cutoff at 450 eV and a search for lower electronic and magnetic states, and are extrapolated from a smearing of 0.1 eV to none. PBEsol, RPBE and optB86b-vdW gave single points on the coarse mesh, with spin only where r²SCAN has moments and with those structures stretched to each one's own lattice, and take r²SCAN's correction for the mesh.", "search": "The potential found 4 forms and tried 19 paths between them. r²SCAN then made 5 relaxations, screened the saddles that could matter by single points, and made 5 climbing-image elastic bands, from bent starts. No saddle's vibrations were calculated. The search allows one vacancy, within 5.3 Å of the guest, and at most one host atom on a wrong site, so it leaves out clusters of vacancies. This is diffusion through the perfect lattice, while in a real film grain boundaries are often much faster.", "definitions": "The migration barrier is the highest saddle of the lowest path found on which the guest can travel without end, over the defect's lowest form. The pair has to travel as a whole, so the vacancy must also get round the guest, or leave it and come back. A binding energy is positive where the two attract. The activation energies are the highest saddle over the lone guest on its site, with and without the cost of making the vacancy, and hold at low temperature while few guests are paired. But where a vacancy costs less than the binding energy, most guests on these sites are paired in equilibrium, so the one with equilibrium vacancies counts from the pair, and equals the migration barrier. Clusters aren't allowed for. A guest that prefers another sort of site has to pay that difference too. A removed host atom joins the host. A relaxation volume is by how much the defect would swell a free crystal, and directions are on the conventional cell's three axes.", "known_errors": "Against measurements, the main method's activation energies were 7% off on average (0.23 eV, and at worst 32% too low, for Pt in Pt) for self-diffusion in 9 metals, and 6% off on average (0.22 eV, and at worst 17% too high, for Al in Zr) for 14 solutes in Ni, W, Ti and Zr. Differences between guests in one host were off by 0.28 eV, which is 74% of their mean size, and 10 of the 11 over 0.3 eV had the right sign. That misses our mark for the differences. The barrier wasn't checked apart from the other terms. In tests, a final mesh 1.6 times as dense moved 9 barriers by 0.01 eV on average (0.4% of their size, and 0.03 eV at most), and 21 vacancies' formation energies by 0.03 eV on average (1.4% of their size, and 0.13 eV at most). Cells of twice the size moved 14 barriers by 0.09 eV on average (3.0% of their size, and 0.39 eV at most), and 12 vacancies' formation energies by 0.07 eV on average (2.3% of their size, and 0.29 eV at most). VASP in our DFT code's place moved 7 barriers by 0.01 eV on average (0.3% of their size, and 0.02 eV at most), and 4 vacancies' formation energies by 0.01 eV on average (0.3% of their size, and 0.02 eV at most). The search can miss a lower path or form. Of 53 routes that a test searched again, twice as hard and with other potentials, 4 ended with a saddle or a resting form over 0.1 eV lower, and 2 with one that much higher, by up to 23% of the barrier. Binding energies are less sure in proportion. The denser mesh moved 7 of them by 0.03 eV on average (9% of their size, and 0.06 eV at most), and the larger cells moved 10 by 0.04 eV (10%, and 0.14 eV at most).", "host": {"name": "Ag", "structure": "face-centred cubic", "space_group": "Fm-3m (225)", "r²SCAN lattice constants, Å": [4.105, 4.105, 4.105], "r²SCAN bulk modulus, GPa": 104, "supercell": "108 sites, at least 12.31 Å from their images"}, "values": {"migration barrier, eV": {"r²SCAN": 0.61, "PBEsol": 0.69, "RPBE": 0.54, "optB86b-vdW": 0.61}, "vacancy's formation energy, eV": {"r²SCAN": 0.84, "PBEsol": 0.99, "RPBE": 0.64, "optB86b-vdW": 0.95}, "activation energy with equilibrium vacancies, eV": {"r²SCAN": 1.45, "PBEsol": 1.68, "RPBE": 1.17, "optB86b-vdW": 1.56}, "binding energy of the lowest pair, eV": {"r²SCAN": 0.0, "PBEsol": 0.0, "RPBE": 0.0, "optB86b-vdW": 0.0}, "activation energy at a fixed concentration of vacancies, eV": {"r²SCAN": 0.61, "PBEsol": 0.69, "RPBE": 0.54, "optB86b-vdW": 0.61}, "r²SCAN binding energy of a pair 5.03 Å apart, eV": 0.0, "the path's highest hop that moves the guest": {"in which": "the guest moves 2.76 Å", "its top over the lowest pair, eV": {"r²SCAN": 0.29, "PBEsol": 0.32, "RPBE": 0.31, "optB86b-vdW": 0.31}}, "directions": "That barrier is for travel in all three dimensions.", "agreement": "r²SCAN, PBEsol, RPBE and optB86b-vdW put the migration barrier from 0.54 to 0.69 eV, a spread of 25% of r²SCAN's value."}, "rates": {"about": "Each is log₁₀ of a rate in s⁻¹, as ν exp(−E/kT) with that functional's energy. ν is 1.8 THz, the frequency in a sine-shaped well of the limiting hop's r²SCAN height, length and mass. That leaves out the entropy and the number of equivalent hops, which can add two or more decades, and an error of 0.1 eV is 0.75 decades at 400 °C.", "one pair's passages over the highest saddle": {"100 °C": {"r²SCAN": 4.1, "PBEsol": 3.0, "RPBE": 4.9, "optB86b-vdW": 4.0}, "400 °C": {"r²SCAN": 7.7, "PBEsol": 7.1, "RPBE": 8.2, "optB86b-vdW": 7.7}, "800 °C": {"r²SCAN": 9.4, "PBEsol": 9.0, "RPBE": 9.7, "optB86b-vdW": 9.4}}, "one guest atom's, with equilibrium vacancies": {"100 °C": {"r²SCAN": -7.3, "PBEsol": -10.5, "RPBE": -3.6, "optB86b-vdW": -8.8}, "400 °C": {"r²SCAN": 1.4, "PBEsol": -0.3, "RPBE": 3.5, "optB86b-vdW": 0.6}, "800 °C": {"r²SCAN": 5.5, "PBEsol": 4.4, "RPBE": 6.7, "optB86b-vdW": 4.9}}}, "the lowest form, in r²SCAN": {"form": "The guest is on a site of Ag, 0.01 Å from its centre. Empty site: Ag (5.0 Å from the guest).", "guest's nearest atoms' distances, Å": {"Ag": [2.87, 2.87, 2.88, 2.88, 2.88, 2.89, 2.89, 2.89, 2.89, 2.89, 2.89, 2.89]}, "guest's Bader charge, e": 0.87, "guest's Bader volume, Å³": 3.6, "guest's moment, μB": 0.0, "relaxation volume, Å³": -7.9, "atoms around the guest (x y z from it, Å)": "Ag 0.00 -2.03 2.03; Ag 2.03 -2.03 0.00; Ag -2.03 0.00 -2.03; Ag 2.04 0.01 -2.03; Ag -2.04 0.01 2.04; Ag 2.04 0.01 2.04; Ag 0.00 2.05 -2.03; Ag -2.04 2.05 0.00; Ag 0.00 2.05 2.04; Ag -2.03 -2.05 -0.02; Ag -0.02 -2.06 -2.03; Ag 2.04 2.05 0.00"}, "the highest saddle, in r²SCAN": {"on a hop in which": "an atom of Ag moves 2.83 Å", "that atom's nearest atoms' distances, Å": {"Ag": [2.68, 2.68, 2.68, 2.69, 3.09, 3.12, 3.13, 3.14]}, "guest's nearest atoms' distances, Å": {"Ag": [2.82, 2.83, 2.84, 2.86, 2.88, 2.89, 2.9, 2.91, 2.93, 2.94, 2.95]}, "guest's Bader charge, e": 0.87, "guest's Bader volume, Å³": 3.8, "guest's moment, μB": 0.0, "relaxation volume, Å³": -4.3, "atoms around the guest (x y z from it, Å)": "Ag -1.98 -0.03 -2.01; Ag 2.03 -1.98 0.03; Ag -2.08 -1.93 0.21; Ag 2.03 0.04 -2.01; Ag 0.03 -1.95 2.12; Ag 0.00 2.08 -2.01; Ag -2.02 2.09 0.01; Ag 2.05 0.08 2.05; Ag 2.04 2.10 0.01; Ag -2.03 0.12 2.12; Ag 0.02 2.12 2.05"}, "path": {"about": "Energies here are r²SCAN's with the quicker settings, over form A, which is the lowest with the final ones. These hops can be repeated without end, and each round advances the guest by 1.45 Å along [1 0 -1] on average.", "forms": {"A": {"energy, eV": 0.0, "form": "The guest is on a site of Ag, 0.01 Å from its centre. Empty site: Ag (5.0 Å from the guest)."}, "B": {"energy, eV": 0.02, "form": "The guest is on a site of Ag, 0.07 Å from its centre. Empty site: Ag (2.8 Å from the guest)."}}, "hops": [{"from": "A", "to": "B", "in which": "an atom of Ag moves 2.83 Å", "top, eV": 0.58}, {"from": "B", "to": "B", "in which": "the guest moves 2.76 Å", "top, eV": 0.28}, {"from": "B", "to": "A", "in which": "an atom of Ag moves 2.83 Å", "top, eV": 0.58}]}, "run_times": ["r²SCAN relaxation of the perfect supercell, in our DFT code (108 atoms): 87 s on 16 vCPUs (AMD EPYC).", "r²SCAN single points at the full cutoff, on the fine mesh with a search for lower electronic states, and on the coarse mesh, in our DFT code, 8 runs (107 to 108 atoms): 36 to 50 s each on one H100.", "single points in PBEsol, RPBE, optB86b-vdW, in our DFT code, 4 runs (107 to 108 atoms): 11 to 28 s each on one H100.", "relaxations of a reference crystal or molecule in each functional, in our DFT code, 4 runs (1 to 2 atoms): 11 to 16 s each on 8 vCPUs (AMD EPYC, Intel Xeon).", "a search for forms and paths with the learned potential PET-MAD-S 1.6, which only proposes structures (107 atoms): 346 s on 8 vCPUs (AMD EPYC).", "a stretch of the search for the lowest path, which is many r²SCAN relaxations and elastic bands, in our DFT code (107 atoms): 69 s on one H100.", "a search for single sites' forms with the learned potential PET-MAD-S 1.6, which only proposes structures, 2 runs (107 to 108 atoms): 133 to 145 s each on 4 vCPUs (AMD EPYC, Intel Xeon).", "r²SCAN relaxations of one site, in our DFT code, 2 runs (107 to 108 atoms): 76 to 139 s each on 8 vCPUs (AMD EPYC, AMD EPYC 9755)."]}